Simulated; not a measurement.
{"formula": "Al2GeO4F2", "space_group": "Pnma", "property": "point defect", "of": {"defect": "Mg on Al's site"}, "method": {"name": "HSE06 supercell at one k-point, with the atoms held where r²SCAN left them after a search in PBEsol, and corrected for its size", "program": "VASP 6.6.1, with our DFT code for the band gap and the permittivities, and pydefect 0.10.1 for the correction", "known_error": "Only two deep acceptors' levels were checked, which were 0.06 and 0.13 eV deeper than measured; it binds localised holes less deeply than our study in r²SCAN, by up to 2 eV in the widest gaps."}, "notes": ["Charges from +1 to −1 were calculated, in a supercell of 72 atoms whose images lie 9.5 Å apart. There, at one mean-value k-point, away from Γ, VASP relaxed eight defect structures with PBEsol, and then, with r²SCAN, the best at each charge that the defect held. A relaxation stops, often at its first step in the second functional, once it is predicted to gain under 4 meV more in the first or 8 meV in the second, and that gain is counted. One that runs out of steps may have up to 50 meV left. The size correction (after Kumagai and Oba) uses a static permittivity of 6.6 to 7.0 by axis.", "Only the nearest neighbours are listed, so longer bonds may be left out.", "The remaining notes are on the crystal's structure and ground state.", "The gap in r²SCAN is typically 20 to 30% too narrow, by our tests."], "caution": "Some of these results are doubtful; see the notes after them.", "values": {"host_band_gap_eV": 6.47, "stable_charges": [0, -1], "further_charges_may_be_stable": true, "transition_levels": [{"charges": "0/-1", "above_valence_band_eV": 0.96, "below_conduction_band_eV": 5.51}]}, "structure": {"cell": {"a": 8.988, "b": 8.529, "c": 4.758}, "sites": [["Al", "8d", 0.131, 0.082, 0.093], ["Ge", "4c", 0.4399, 0.25, 0.9003], ["O", "4c", 0.0345, 0.25, 0.2786], ["O", "4c", 0.2462, 0.25, 0.9563], ["O", "8d", 0.0088, 0.5838, 0.2063], ["F", "8d", 0.249, 0.5534, 0.8959]], "relaxed_in": "r²SCAN", "starting_structure": "a measured one from the Crystallography Open Database"}, "ground_state": {"method": "r²SCAN", "program": "our DFT code", "energy_above_hull_meV_per_atom": 0, "magnetic_order": "none"}, "notes_on_the_results": {"notes": ["VASP then ran HSE06 on two of the defect's structures and on the perfect cell, with the atoms held. Those are the states that were stable in r²SCAN or might become so, and the hybrid hasn't tested any other charge. The valence-band top is the perfect cell's highest level, moved by r²SCAN's step from its k-point to the true top, and the gap of 6.5 eV is HSE06's by our DFT code.", "As the Fermi level rises through the gap, the defect's charge goes from 0 to −1. (0/−1) lies 0.96 eV above the valence-band top and 5.51 eV below the conduction-band bottom. No positive state was found to be stable in the gap (but no starting structure put a second hole into the first one's distortion).", "Counting from the valence-band top, the study from r²SCAN's energies, in the same gap, has (0/−1) at 1.93 eV. That study's energy at a charge of 0 isn't plain r²SCAN's, whose self-interaction tends to spread a carrier. The trapped hole's energy is taken from its orbital, as calculated in the same structure without that carrier.", "At a charge of −1, it has 2 F at 1.91 Å and 4 O at 1.97 to 2.02 Å, where Al had 2 F at 1.82 Å and 4 O at 1.87 to 1.90 Å. At a charge of 0, with one unpaired electron and 80% of the atoms' spin on one O, it has 2 F at 1.87 to 1.90 Å and 4 O at 1.97 to 2.12 Å, where Al had 2 F at 1.82 Å and 4 O at 1.87 to 1.90 Å.", "With self-interaction taken out, the study in r²SCAN traps a hole 1.93 eV from the valence-band top, at a charge of 0. Methods can differ by half an eV or more on such a carrier, even on one structure.", "HSE06 often makes so wide a gap too narrow, by a few tenths of an eV or, in the widest, by over 2 eV, so levels may lie further from one edge or both than is given, and one just inside the true gap may be missed."]}, "run_times": {"this_property": ["Our DFT code, r²SCAN single point (36 atoms, 24 k-points): 13 s on 4 vCPUs (AMD EPYC).", "Our DFT code, HSE06 single point (36 atoms, 16 k-points): 64 s on 16 vCPUs (AMD EPYC).", "Our DFT code, r²SCAN single point with band energies (36 atoms, 54 k-points, bands at 4 k-points): 11 s on 16 vCPUs (AMD EPYC).", "Our DFT code, r²SCAN DFPT Γ-point phonons, permittivity and Born charges with their ground state (36 atoms, 24 k-points, further k-points of its own for the field's response): 81 s on 16 vCPUs (AMD EPYC).", "pydefect, finite-size charge corrections, 16 runs: 2 to 3 s each on 4 vCPUs (AMD EPYC), summing to 33 s.", "Its runs, timed or not, include those on the perfect crystal, and the semilocal search for the defect's structures."]}}